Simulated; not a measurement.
{"reaction": "[GaMe2(OEt)]2 → 2 GaMe2(OEt)", "what": "Splitting the dimer of ethoxodimethylgallium, in the gas", "ligands": {"Me": "methyl", "OEt": "ethoxo"}, "about": "Each species is calculated as one uncharged molecule in vacuum, in its lowest form found, whatever its form in a real solid, liquid or vapour. Molecules are chosen to fill series, and some have never been made.", "series": ["Splitting the dimer of MMe2(OEt), in the gas", "Splitting the dimer of Ga(OEt)Z2, in the gas", "Splitting the dimer of GaMe2Z, in the gas"], "method": {"program": "The DFT code, in Gaussian basis sets, with all electrons and scalar relativity (X2C).", "structures": "Shapes, conformers and spins were searched with the learned potential OrbMol-v2. The lowest few of each spin were then relaxed in PBE0-D3(BJ), which also gave the harmonic vibrations. That used x2c-TZVPPall on C and H, and the energies' basis on other atoms.", "energies": "Single points on those structures, each with a search for lower electronic states, in x2c-TZVPPall (quadruple zeta from K on) with added diffuse functions, and with no counterpoise correction. Open shells are unrestricted, and so is a singlet where that lowers it. Each species has the spin that is lowest in ωB97M-V, which is the main method. ωB97M(2) is a double hybrid.", "CCSD(T)": "On restricted Hartree–Fock orbitals, in x2c-TZVPPall, plus MP2's change on going to x2c-QZVPPall with added diffuse functions. Hf to Hg instead have cc-pwCVTZ-PP and cc-pwCVQZ-PP, with core potentials. The valence is correlated, with any shells just under it, and the rest is frozen. It isn't extrapolated to a complete basis.", "thermal_terms": "An ideal gas at 1 bar, of rigid rotors with PBE0-D3(BJ)'s unscaled harmonic vibrations. The entropy of modes under about 100 cm⁻¹ is damped by Grimme's formula. Only one conformer counts, so entropies and free energies of floppy molecules are rough. All the methods share these terms, and the spin–orbit shift.", "charges_and_bond_orders": "Intrinsic charges and spin populations come from the DFT code's own form of intrinsic atomic orbitals, and bond orders are Wiberg–Mayer indices in similar orbitals.", "spin_orbit_coupling": "Only degenerate radicals' first-order lowering is counted, from their PBE0 orbitals, or for a free atom from the DFT code's built-in PBE atom."}, "check_against_measurements": "This reaction counts as unchecked, as the check had too few cases like it. On 20 measured enthalpies of splitting dimers (halides of Li, Na, K, Al, Ga, In, Sn and Fe, and Al2Me6), ωB97M-V is off by a mean of 5 kJ/mol (3.1%), and passes the marks that were set beforehand.", "check_of_the_search": "Of 139 random reactions that were searched again, with 2.5 times the effort and other random starts, 0 of 263 species and 2 of 32 saddles came out over 4 kJ/mol lower. The largest fall in a barrier was 41 kJ/mol (13%). The reaction enthalpies moved by a mean of 0.1 kJ/mol (0.04%). That leaves out 1 whose repeat hadn't ended.", "products_less_reactants": {"enthalpy_at_298_K_kJ_per_mol": {"ωB97M-V": 191.6, "PBE0-D3(BJ)": 183.9, "r²SCAN-D4": 189.6, "ωB97M(2)": 191.9, "CCSD(T)": 197.0}, "agreement": "The 5 values agree on its sign. They span 13 kJ/mol, or 7% of ωB97M-V's.", "its_parts_kJ_per_mol": {"ωB97M-V electronic energy": 197.9, "spin–orbit shift": 0.0, "PBE0-D3(BJ) zero-point energy": -6.9, "heating to 298 K": 0.6}, "PBE0-D3(BJ)_entropy_at_298_K_J_per_mol_K": 216, "ωB97M-V_Gibbs_energy_at_1_bar_kJ_per_mol": {"298 K": 127, "500 K": 84, "700 K": 42}, "D3(BJ)_dispersion's_part_of_PBE0's_value_kJ_per_mol": 28.2}, "ceilings_on_the_rate": {"method": "A rough ceiling, as no path was searched: the equilibrium constant, times the rate at which the two products would rejoin if every collision of hard spheres 5 Å across did so, and at most kT/h. A barrier to rejoining, a change of spin or the need to line up makes the real rate lower, perhaps by powers of ten. It's the forward rate alone, in the high-pressure limit, so a small molecule at a reactor's pressure can be far slower, and a surface far faster. The rates aren't checked against measurements, and an error of 10 kJ/mol changes one 8-fold at 300 °C. The methods share their entropies, whose error can be tenfold too, and isn't in the spread.", "200 °C": {"log10_of_the_rate_per_s": {"ωB97M-V": -0.5, "PBE0-D3(BJ)": 0.3, "r²SCAN-D4": -0.3, "ωB97M(2)": -0.6, "CCSD(T)": -1.1}, "spread_across_methods_in_powers_of_ten": 1.4, "in_ωB97M-V": {"set_by": "the products' parting", "ΔH_kJ_per_mol": 189, "log10_of_the_prefactor_of_exp(−ΔH/RT)_per_s": 20.3}}, "300 °C": {"log10_of_the_rate_per_s": {"ωB97M-V": 3.1, "PBE0-D3(BJ)": 3.8, "r²SCAN-D4": 3.2, "ωB97M(2)": 3.0, "CCSD(T)": 2.6}, "spread_across_methods_in_powers_of_ten": 1.2, "in_ωB97M-V": {"set_by": "the products' parting", "ΔH_kJ_per_mol": 187, "log10_of_the_prefactor_of_exp(−ΔH/RT)_per_s": 20.1}}, "400 °C": {"log10_of_the_rate_per_s": {"ωB97M-V": 5.6, "PBE0-D3(BJ)": 6.2, "r²SCAN-D4": 5.7, "ωB97M(2)": 5.6, "CCSD(T)": 5.2}, "spread_across_methods_in_powers_of_ten": 1.0, "in_ωB97M-V": {"set_by": "the products' parting", "ΔH_kJ_per_mol": 186, "log10_of_the_prefactor_of_exp(−ΔH/RT)_per_s": 20.0}}}, "species": [{"species": "[GaMe2(OEt)]2", "name": "ethoxodimethylgallium dimer", "formula": "C8H22Ga2O2", "spin": "singlet", "starts_relaxed": {"by the learned potential": 64, "by DFT, until clearly higher": 3}, "in_PBE0-D3(BJ)": {"bonds_to_the_centre": [{"ligand": "Me", "count": 4, "distances_Å": {"Ga–C": 1.956}, "bond_order": 0.86, "relaxed_force_constant_N_per_m": 235, "ligand's_intrinsic_charge_e": -0.31}, {"ligand": "OEt", "count": 2, "binds": "bridging", "distances_Å": {"Ga–O": [1.961, 1.963]}, "sum_of_those_bonds'_orders": 0.95, "ligand's_intrinsic_charge_e": -0.36}], "angles_degrees": {"C–Ga–C": [130], "C–Ga–O": [109], "O–Ga–O": [81]}, "distance_between_the_centres_Å": 2.972, "bond_order_between_the_centres": 0.03, "centre's_charge_e": {"intrinsic": 0.97, "Bader": 1.54}, "dipole_moment_D": 0.08, "highest_filled_level_eV": -6.96, "orbital_gap_eV": 6.63, "zero_point_energy_kJ_per_mol": 750.7, "entropy_at_298_K_J_per_mol_K": 627, "strongest_harmonic_infrared_bands_[cm⁻¹,km/mol]": [[577, 146], [749, 133], [1103, 216], [1130, 181], [3135, 143]], "atoms_Å": "Ga 0.000 0.000 0.000; C 0.008 -1.790 -0.789; H -0.463 -2.528 -0.137; H 1.029 -2.115 -0.997; H -0.540 -1.786 -1.733; C -1.513 1.107 0.561; H -2.120 0.574 1.295; H -1.160 2.031 1.024; H -2.161 1.368 -0.277; C 0.064 1.849 -2.920; C 0.860 2.264 -1.705; O 1.279 1.132 -0.968; H -0.843 1.314 -2.628; H 0.655 1.195 -3.562; H -0.238 2.725 -3.498; H 0.264 2.931 -1.071; H 1.748 2.826 -2.016; Ga 2.670 1.239 0.409; C 2.632 3.038 1.177; H 3.051 3.774 0.488; H 1.608 3.332 1.413; H 3.217 3.078 2.098; C 4.201 0.144 -0.124; H 4.827 0.678 -0.841; H 3.863 -0.782 -0.592; H 4.826 -0.112 0.734; C 0.722 -1.530 3.013; C 1.818 -1.048 2.092; O 1.401 0.095 1.371; H 0.434 -0.744 3.711; H -0.163 -1.826 2.445; H 1.057 -2.399 3.584; H 2.707 -0.787 2.676; H 2.111 -1.848 1.401"}}, {"species": "GaMe2(OEt)", "name": "ethoxodimethylgallium", "formula": "C4H11GaO", "spin": "singlet", "starts_relaxed": {"by the learned potential": 32, "by DFT, until clearly higher": 3}, "in_PBE0-D3(BJ)": {"bonds_to_the_centre": [{"ligand": "Me", "count": 2, "distances_Å": {"Ga–C": 1.953}, "bond_order": 0.87, "relaxed_force_constant_N_per_m": 233, "ligand's_intrinsic_charge_e": -0.3}, {"ligand": "OEt", "count": 1, "distances_Å": {"Ga–O": 1.793}, "bond_order": 0.85, "relaxed_force_constant_N_per_m": 340, "ligand's_intrinsic_charge_e": -0.44}], "angles_degrees": {"C–Ga–C": [132], "C–Ga–O": [112, 116]}, "centre's_charge_e": {"intrinsic": 1.03, "Bader": 1.47}, "dipole_moment_D": 1.54, "highest_filled_level_eV": -7.44, "orbital_gap_eV": 7.03, "zero_point_energy_kJ_per_mol": 371.9, "entropy_at_298_K_J_per_mol_K": 422, "strongest_harmonic_infrared_bands_[cm⁻¹,km/mol]": [[609, 122], [774, 71], [1149, 159], [2978, 65], [3111, 51]], "atoms_Å": "Ga 0.000 0.000 0.000; C 1.038 -1.452 -0.795; H 1.930 -1.063 -1.290; H 1.342 -2.182 -0.046; H 0.442 -1.967 -1.552; C -0.812 0.210 1.754; H -0.357 1.059 2.268; H -0.696 -0.678 2.374; H -1.875 0.429 1.641; C 1.548 2.260 -2.348; C 0.220 1.531 -2.348; O -0.310 1.417 -1.054; H 1.441 3.242 -1.885; H 2.297 1.698 -1.784; H 1.921 2.394 -3.367; H 0.344 0.547 -2.824; H -0.502 2.084 -2.961"}}], "notes_on_the_results": {"remarks": ["The dimer is bridged by 2 OEt."]}, "run_times": ["search over shapes, conformers and spins, with the learned potential OrbMol-v2, 2 runs (17 to 34 atoms): 79 to 537 s each on 4 vCPUs (AMD EPYC, Intel Xeon).", "PBE0-D3(BJ) relaxations and vibrations, in the DFT code (34 atoms): 748 s on 16 vCPUs (AMD EPYC).", "single points in four functionals, with PBE0's charges and bond orders, in the DFT code (34 atoms): 226 s on 16 vCPUs (AMD EPYC).", "PBE0-D3(BJ) relaxations and vibrations, in the DFT code (17 atoms): 231 s on 8 vCPUs (AMD EPYC).", "single points in four functionals, with PBE0's charges and bond orders, in the DFT code (17 atoms): 95 s on 8 vCPUs (AMD EPYC).", "CCSD(T) in a triple-zeta basis, and MP2 in a quadruple-zeta one, in the DFT code (34 atoms): 63 s on one H100.", "CCSD(T) in a triple-zeta basis, and MP2 in a quadruple-zeta one, in the DFT code (17 atoms): 138 s on 16 vCPUs (AMD EPYC)."]}